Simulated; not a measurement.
{"formula": "AcZnAsO", "space_group": "P4/nmm", "property": "band gap", "method": {"name": "HSE06, without phonons or spin–orbit coupling, but for the values that name the coupling", "program": "dft", "known_error": "In our tests on 150 semiconductors to which it gave 1 to 4 eV, HSE06 missed the measured gap by 0.3 eV on average, and was up to about 1 eV too narrow in ionic ones."}, "notes": ["The change that spin–orbit coupling makes to the gap is from HSE06 made self-consistent with it.", "In our tests on 16 gaps under 4 eV, HSE06 with the coupling was 0.2 eV narrower than measured on average, and it can be 1 eV narrower in an ionic crystal."], "structure": {"origin_choice": 2, "cell": {"a": 4.181, "c": 9.337}, "sites": [["Ac", "2c", 0.25, 0.25, 0.3608], ["Zn", "2a", 0.75, 0.25, 0], ["As", "2c", 0.25, 0.25, 0.8393], ["O", "2b", 0.75, 0.25, 0.5]], "relaxed_in": "r²SCAN", "starting_structure": "a calculated one from the Open Quantum Materials Database"}, "values": {"band_gap_eV": 1.1, "gap_type": "direct", "valence_top_at": "Γ", "conduction_bottom_at": "Γ", "least_direct_gap_eV": 1.1, "band_gap_with_spin_orbit_eV": 0.95, "least_direct_gap_with_spin_orbit_eV": 0.95}, "ground_state": {"method": "r²SCAN", "program": "dft", "energy_above_hull_meV_per_atom": 0, "band_gap_eV": 0.69, "band_gap_with_spin_orbit_eV": 0.56, "magnetic_order": "none"}, "run_times": {"this_property": ["HSE06 single point with band energies (8 atoms, 147 k-points, bands at 1 k-point): 35 s on 16 vCPUs (Intel Xeon).", "HSE06 single point (8 atoms, 32 k-points): 8 s on 16 vCPUs (Intel Xeon).", "HSE06+SOC single point (8 atoms, 32 k-points): 3.3 min on 32 vCPUs (Intel Xeon).", "Together these used 1.9 vCPU-hours."]}}